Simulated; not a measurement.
{"formula": "Ba8HfTi7O24", "space_group": "I4mm", "property": "lattice thermal conductivity", "of": {"temperature_K": 300}, "method": {"name": "harmonic phonons by finite displacements in r²SCAN", "program": "Our DFT code for the forces and phonopy 4.13 for the interpolation, with our own scripts for the force constants and sums", "known_error": "In our tests of r²SCAN, 11 of 136 crystals with a measured structure had an imaginary mode, and in 7 crystals whose lowest mode was at 20i to 73i cm⁻¹, VASP's lay within 9 cm⁻¹ of it."}, "notes": ["The values leave out spin–orbit coupling.", "The remaining notes are on the crystal's structure and ground state.", "The gap in r²SCAN is typically 20 to 30% too narrow, by our tests."], "values": {"conductivity_W_per_m_K": null}, "structure": {"cell": {"a": 8.004, "c": 16.408}, "sites": [["Ba", "8c", 0.2456, 0.2456, 0], ["Ba", "8c", 0.2483, 0.2483, 0.2525], ["Hf", "2a", 0, 0, 0.6262], ["Ti", "2a", 0, 0, 0.1311], ["Ti", "2a", 0, 0, 0.3797], ["Ti", "2a", 0, 0, 0.877], ["Ti", "4b", 0, 0.5, 0.1319], ["Ti", "4b", 0, 0.5, 0.3809], ["O", "2a", 0, 0, 0.2435], ["O", "2a", 0, 0, 0.4927], ["O", "2a", 0, 0, 0.7496], ["O", "2a", 0, 0, 0.9913], ["O", "4b", 0, 0.5, 0.2432], ["O", "4b", 0, 0.5, 0.4914], ["O", "8d", 0.2488, 0, 0.3715], ["O", "8d", 0.2488, 0, 0.1221], ["O", "8d", 0.2513, 0, 0.8718], ["O", "8d", 0.2582, 0, 0.6202]], "relaxed_in": "r²SCAN", "starting_structure": "an ordered model of a disordered alloy, made by putting other elements into a structure from the Materials Project or the Crystallography Open Database and relaxing it with the learned potential PET-OMat"}, "ground_state": {"method": "r²SCAN", "program": "our DFT code", "energy_above_hull_meV_per_atom": 6, "magnetic_order": "none"}, "notes_on_the_results": {"notes": ["No conductivity was calculated, since the Boltzmann equation needs every phonon to be real.", "There are imaginary modes at 3 of the 4 wavevectors that were calculated. The lowest calculated mode is 179i cm⁻¹ at Γ. It has 52% of its kinetic energy on Ti and 48% on O, and moves the atoms mostly perpendicular to c. So the crystal would distort at 0 K, unless zero-point motion prevents it. Heat can make such a structure stable, which harmonic phonons can't show."]}, "run_times": {"this_property": ["Our DFT code, r²SCAN single point, 181 runs: from 21 s (40 atoms, 4×4×4 k-mesh) to 6.7 min (80 atoms, 32 k-points) on 16 vCPUs, summing to 4.4 h.", "Our DFT code, r²SCAN DFPT permittivity and Born charges with their ground state (40 atoms, 32 k-points, 32-point k-mesh for the density and further k-points of its own for the field's response): 43 s on 16 vCPUs (AMD EPYC).", "phonopy, phonon spectrum and thermal properties from given force constants (40 atoms): 32 s on 4 vCPUs (Intel Xeon).", "phonopy, phonon density of states from given force constants (40 atoms): 9 s on 4 vCPUs (Intel Xeon).", "Together these used 71 vCPU-hours."]}}